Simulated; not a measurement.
{"formula": "SrInBi", "space_group": "Pnma", "property": "band gap", "method": {"name": "HSE06, without phonons or spin–orbit coupling, but for the values that name the coupling", "program": "dft", "known_error": "In our tests HSE06 closed several narrow gaps, of up to 0.3 eV, and an optical one of 0.75 eV. A zero can also be false where the real crystal has a lower symmetry."}, "caution": "The crystal's structure or ground state is in some doubt; see the notes after the results.", "structure": {"cell": {"a": 8.256, "b": 5.033, "c": 10.002}, "sites": [["Sr", "4c", 0.1431, 0.25, 0.1739], ["In", "4c", 0.4911, 0.25, 0.9328], ["Bi", "4c", 0.1426, 0.25, 0.835]], "relaxed_in": "r²SCAN+rVV10", "starting_structure": "a calculated one from the Alexandria database"}, "values": {"band_gap_eV": 0.0, "band_gap_with_spin_orbit_eV": 0.0}, "ground_state": {"method": "r²SCAN+rVV10", "program": "dft", "energy_above_hull_meV_per_atom": 15, "band_gap_eV": 0.0, "band_gap_with_spin_orbit_eV": 0.0, "magnetic_order": "none"}, "notes_on_the_results": {"notes": ["The valence and conduction bands overlap, by at least 0.17 eV.", "When HSE06 is made self-consistent with spin–orbit coupling, any gap is still under 0.05 eV.", "The remaining notes are on the crystal's structure and ground state.", "The ground state's bands, in r²SCAN+rVV10, touch or overlap only slightly, and that functional can close a real gap."]}, "run_times": {"this_property": ["HSE06 single point with band energies (12 atoms, 54 k-points, bands at 11 k-points): 29 s on 32 vCPUs (AMD EPYC).", "HSE06+SOC single point with band energies (12 atoms, 54 k-points, bands at 3 k-points): 6.4 min on 16 vCPUs (AMD EPYC).", "Together these used 2.0 vCPU-hours."]}}